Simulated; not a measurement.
{"material": "amorphous SiO₂/largely crystalline HfO₂ with an oxide layer of In, at 3.6×10¹⁴ cations/cm²", "family": "thinner and thicker dipole layers between amorphous silica and largely crystalline hafnia", "design": {"dopant": "In", "codopant": null, "share": 50, "cations": 4}, "added_cations_1e14_per_cm2": {"In": 3.63}, "method": "Learned potentials made this structure. NEP89 quenched the two films, and PET-MAD relaxed them, and then, with every mass set to 25 u, melted the middle of the stack at 5000 K, held it at 3200 K for 4.5 ps, cooled it to 1400 K in 9 ps and then to 100 K, and relaxed it. r²SCAN at 500 eV (PAW, Γ point, dipole correction) then relaxed it for up to 12 steps, towards 0.12 eV/Å. Atoms tagged 0 stayed where the potentials put them, and those tagged 2 moved as one body. The undoped stacks' and crystalline oxides' values were calculated beforehand in the DFT code, with the same PAW files. A threshold shift is the vacuum step of a blank, which is the same stack with a layer of HfO₂, less this stack's. The blank's layer has as many cations as this one. What HSE06 adds to the blank is taken from a blank with eight. No cell was tested for whether bonds still join the silica to the hafnia.", "check_against_measurements": "At this dose the method failed its check. With La, Al and Y, mean shifts from the blank were 0.165 V off, where predicting no shift gives 0.166, though the three came out in the measured order. From the stack with no layer, which wasn't the check's zero, they were 0.05 V off. The measured values were interpolated or scaled from other doses, and the other elements and quantities are unchecked at this one. No measured shift was compared for In.", "limits": "There is no silicon channel, gate metal or fixed charge, and the layer was put at the interface by hand. The potentials have no explicit long-range electrostatics. PET-MAD's energies favour large dipoles more than r²SCAN's do, so it probably exaggerates differences between layers. The slab's free faces can set its gap. The melt's height is fixed by an assumed volume for each oxide, which the added thickness mostly repeats.", "note": "This is one small glass. Its step scatters from glass to glass by 0.6 to 1.2 V, depending on the layer, so only the mean of many is a prediction. A state's shares are as the DFT code divides it among the atoms, and another division would give other shares.", "zero_of_the_shifts": "The blank only adds HfO₂ to HfO₂, which should shift nothing, yet its vacuum step lies 0.21 ± 0.05 V from that of the stack with no layer, for an unknown cause. So the zero of these shifts is unsure by about that much, and those from the blank were mostly more negative than the measured ones. This layer's mean shift is negative from the blank and positive from the stack with no layer, so the calculation doesn't show which way it moves a threshold.", "threshold_shift_of_all_cells_V": {"mean": -0.152, "standard_error": 0.062, "cells": 127, "mean_from_the_stack_with_no_layer": 0.06}, "r2SCAN": {"vacuum_step_hafnia_less_silica_eV": -1.374, "slab_gap_eV": 3.241, "highest_filled_state_shares": {"O": 0.95, "Si": 0.0, "Hf": 0.05, "In": 0.0}, "lowest_empty_state_shares": {"O": 0.53, "Si": 0.05, "Hf": 0.07, "In": 0.35}, "threshold_shift_V": -0.332, "largest_force_left_eV_per_angstrom": 0.084, "dopants": {"In": {"effective_coordination_number": 4.53, "oxygen_bond_angstrom": 2.114, "share_of_its_oxygens_on_Si": 0.5, "share_of_its_oxygens_on_Hf": 0.72}}, "Si_O_Si_bridges": 42, "oxygens_on_one_Si": 12, "O_O_bonds": 0}, "structure_from_the_learned_potentials": {"cell_angstrom": [10.5, 10.5, 28.0], "elements": "O O O O O Si Si O Si Si Si Si O O O O O O Si O O O Si O Si Si O Si Si O O O O O O Si O O O O Si O O O O Si Si Si O O O Si Si Si O O O O O O O Si O O O Si O O Si Si O O Hf Hf O Hf Hf O Hf O O O O O Hf O O O O Hf O O Hf Hf Hf Hf Hf O Hf O O Hf Hf O O O O O O O O Hf O O Hf O Hf O O O O O Hf O O Hf O O O O O Hf O O O O Hf O Hf O O O Hf O In In O O In O O O O In", "tags": "1110001010101101001111000100110001011100111010110101001111011100011100002121211222111211111221211111222121112222222222212111111221222111211212221111111111", "positions_angstrom": [[6.937, 0.662, 9.334], [1.468, 7.666, 10.127], [1.718, 1.106, 15.129], [3.056, 2.138, 5.423], [9.836, 2.84, 7.716], [6.588, 8.017, 8.672], [7.12, 8.956, 13.615], [6.633, 6.939, 7.468], [2.892, 8.199, 9.535], [5.746, 5.693, 6.98], [7.738, 3.43, 14.588], [9.728, 3.36, 6.161], [8.866, 10.115, 10.704], [4.039, 1.294, 16.84], [7.892, 8.933, 8.518], [5.177, 6.345, 12.268], [4.562, 0.267, 6.59], [6.863, 2.815, 7.656], [5.364, 7.709, 11.41], [2.184, 0.809, 11.798], [6.533, 2.343, 14.548], [6.39, 7.427, 10.168], [1.737, 2.535, 6.256], [1.404, 1.349, 7.333], [3.181, 6.99, 6.836], [0.87, 6.104, 10.21], [0.522, 5.616, 8.665], [4.098, 9.515, 7.457], [8.623, 0.541, 12.026], [8.088, 10.24, 13.305], [2.936, 9.624, 8.608], [5.341, 8.984, 8.346], [10.031, 4.957, 6.286], [7.789, 4.376, 13.282], [1.696, 6.51, 6.435], [0.833, 1.764, 11.461], [3.948, 8.259, 10.79], [10.449, 6.727, 17.446], [3.284, 7.019, 8.47], [5.412, 4.876, 8.342], [3.755, 1.389, 12.07], [0.554, 1.755, 9.865], [8.05, 7.67, 13.763], [1.871, 3.975, 7.025], [1.154, 3.202, 12.193], [6.883, 3.196, 6.061], [2.496, 4.165, 11.943], [3.4, 7.782, 15.68], [3.531, 8.483, 6.334], [5.09, 5.297, 14.848], [0.426, 2.668, 5.301], [4.324, 5.976, 13.619], [5.512, 3.273, 8.456], [0.095, 1.511, 8.288], [10.161, 6.036, 11.265], [6.029, 8.823, 12.401], [2.108, 5.082, 10.671], [0.697, 8.776, 13.962], [6.562, 4.777, 5.931], [4.931, 0.805, 11.135], [7.476, 1.641, 11.649], [8.312, 10.304, 9.188], [9.449, 0.382, 8.19], [4.343, 6.039, 6.256], [8.344, 2.953, 5.453], [6.289, 1.5, 10.555], [5.748, 2.908, 9.993], [3.833, 7.476, 14.143], [0.892, 5.282, 7.126], [4.426, 1.811, 6.214], [4.299, 2.592, 7.637], [5.72, 2.302, 5.366], [7.365, 1.844, 22.269], [0.222, 2.866, 18.675], [2.112, 0.7, 22.689], [0.751, 8.172, 18.645], [3.864, 1.85, 22.269], [3.022, 5.135, 13.105], [9.303, 10.497, 17.457], [2.109, 5.954, 22.696], [0.362, 3.103, 20.69], [9.112, 8.393, 22.638], [5.617, 8.834, 18.611], [9.203, 2.708, 14.762], [4.008, 2.674, 18.455], [5.617, 0.7, 22.692], [3.225, 9.4, 15.792], [10.093, 1.181, 12.314], [2.18, 1.793, 18.55], [7.093, 1.952, 18.805], [9.446, 9.336, 19.005], [0.36, 5.629, 20.882], [3.86, 7.104, 22.266], [2.166, 0.333, 17.136], [9.113, 9.761, 21.16], [5.7, 5.133, 16.798], [6.719, 8.635, 16.939], [5.44, 5.68, 18.897], [1.871, 5.216, 17.104], [3.78, 4.401, 17.271], [9.11, 5.952, 22.699], [0.361, 1.846, 22.269], [5.614, 9.765, 21.164], [0.1, 4.001, 16.985], [5.612, 5.956, 22.696], [2.397, 6.9, 18.562], [6.245, 9.397, 15.012], [1.824, 4.287, 18.994], [7.365, 0.378, 20.871], [5.612, 3.142, 22.644], [9.113, 3.138, 22.652], [2.111, 9.767, 21.16], [2.109, 8.395, 22.632], [0.361, 8.355, 20.679], [7.363, 7.101, 22.269], [0.361, 0.382, 20.874], [9.112, 4.511, 21.177], [7.372, 3.101, 20.69], [5.608, 8.396, 22.638], [1.934, 4.124, 15.399], [3.863, 8.356, 20.68], [6.039, 3.32, 17.834], [10.367, 7.837, 15.47], [7.512, 4.324, 15.986], [0.621, 9.352, 16.908], [0.578, 2.753, 15.354], [4.577, 7.291, 16.742], [7.367, 8.35, 20.682], [3.861, 5.628, 20.883], [5.35, 1.376, 19.314], [3.866, 0.382, 20.876], [5.612, 4.516, 21.174], [2.114, 3.141, 22.644], [7.264, 0.323, 17.386], [9.149, 4.287, 19.044], [1.995, 7.024, 15.938], [0.36, 7.103, 22.266], [9.903, 6.023, 14.902], [4.346, 7.277, 18.912], [9.111, 0.695, 22.69], [8.685, 8.857, 16.306], [7.364, 5.628, 20.882], [2.109, 4.514, 21.173], [3.864, 3.104, 20.687], [8.89, 5.36, 17.201], [5.33, 0.933, 15.262], [9.109, 1.537, 18.893], [3.992, 0.724, 13.549], [9.032, 5.947, 13.002], [7.168, 6.686, 17.054], [3.643, 2.985, 11.82], [2.143, 9.638, 18.935], [0.26, 1.439, 17.027], [2.214, 10.053, 13.896]]}, "structure_after_r2SCAN": {"cell_angstrom": [10.5, 10.5, 28.0], "elements": "O O O O O Si Si O Si Si Si Si O O O O O O Si O O O Si O Si Si O Si Si O O O O O O Si O O O O Si O O O O Si Si Si O O O Si Si Si O O O O O O O Si O O O Si O O Si Si O O Hf Hf O Hf Hf O Hf O O O O O Hf O O O O Hf O O Hf Hf Hf Hf Hf O Hf O O Hf Hf O O O O O O O O Hf O O Hf O Hf O O O O O Hf O O Hf O O O O O Hf O O O O Hf O Hf O O O Hf O In In O O In O O O O In", "tags": "1110001010101101001111000100110001011100111010110101001111011100011100002121211222111211111221211111222121112222222222212111111221222111211212221111111111", "positions_angstrom": [[6.942, 0.678, 9.326], [1.472, 7.65, 10.128], [1.477, 1.082, 14.771], [3.056, 2.138, 5.423], [9.836, 2.84, 7.716], [6.588, 8.017, 8.672], [7.084, 8.983, 13.513], [6.633, 6.939, 7.468], [2.874, 8.203, 9.517], [5.746, 5.693, 6.98], [7.471, 3.469, 14.232], [9.728, 3.36, 6.161], [8.848, 10.098, 10.704], [3.787, 1.314, 16.559], [7.892, 8.933, 8.518], [5.101, 6.346, 12.114], [4.562, 0.267, 6.59], [6.863, 2.815, 7.656], [5.343, 7.722, 11.316], [2.207, 0.815, 11.667], [6.277, 2.377, 14.192], [6.386, 7.37, 10.123], [1.737, 2.535, 6.256], [1.404, 1.349, 7.333], [3.181, 6.99, 6.836], [0.867, 6.092, 10.183], [0.522, 5.616, 8.665], [4.098, 9.515, 7.457], [8.633, 0.553, 12.008], [8.03, 10.298, 13.289], [2.936, 9.624, 8.608], [5.341, 8.984, 8.346], [10.031, 4.957, 6.286], [7.484, 4.451, 12.944], [1.696, 6.51, 6.435], [0.838, 1.739, 11.426], [3.939, 8.317, 10.748], [10.2, 6.809, 17.057], [3.284, 7.019, 8.47], [5.412, 4.876, 8.342], [3.765, 1.402, 12.05], [0.524, 1.78, 9.849], [8.114, 7.743, 13.623], [1.871, 3.975, 7.025], [1.101, 3.173, 12.197], [6.883, 3.196, 6.061], [2.43, 4.15, 11.899], [3.199, 7.807, 15.426], [3.531, 8.483, 6.334], [4.93, 5.359, 14.624], [0.426, 2.668, 5.301], [4.18, 6.061, 13.419], [5.512, 3.273, 8.456], [0.095, 1.511, 8.288], [10.127, 6.024, 11.182], [6.078, 8.822, 12.246], [2.052, 4.998, 10.584], [0.54, 8.768, 13.646], [6.562, 4.777, 5.931], [4.974, 0.846, 11.138], [7.555, 1.699, 11.591], [8.306, 10.307, 9.185], [9.449, 0.382, 8.19], [4.343, 6.039, 6.256], [8.344, 2.953, 5.453], [6.322, 1.538, 10.551], [5.76, 2.936, 9.993], [3.711, 7.577, 13.894], [0.892, 5.282, 7.126], [4.426, 1.811, 6.214], [4.299, 2.592, 7.637], [5.72, 2.302, 5.366], [7.064, 1.968, 21.872], [-0.049, 2.933, 18.281], [1.811, 0.825, 22.291], [0.452, 8.249, 18.261], [3.563, 1.975, 21.871], [2.863, 5.239, 12.973], [9.019, 10.577, 17.042], [1.808, 6.079, 22.299], [0.06, 3.228, 20.293], [8.811, 8.518, 22.241], [5.324, 8.882, 18.323], [8.952, 2.77, 14.342], [3.749, 2.707, 18.106], [5.315, 0.825, 22.295], [2.986, 9.403, 15.594], [10.131, 1.121, 12.299], [1.89, 1.898, 18.172], [6.852, 2.048, 18.479], [9.113, 9.419, 18.597], [0.058, 5.754, 20.484], [3.558, 7.229, 21.869], [1.893, 0.394, 16.785], [8.811, 9.886, 20.762], [5.483, 5.143, 16.536], [6.471, 8.589, 16.711], [5.18, 5.676, 18.623], [1.622, 5.233, 16.701], [3.533, 4.468, 16.973], [8.808, 6.077, 22.302], [0.06, 1.971, 21.872], [5.312, 9.89, 20.766], [-0.139, 4.019, 16.568], [5.31, 6.081, 22.298], [2.132, 7.014, 18.192], [6.066, 9.32, 14.797], [1.499, 4.404, 18.618], [7.063, 0.503, 20.474], [5.31, 3.267, 22.246], [8.812, 3.263, 22.254], [1.81, 9.892, 20.763], [1.807, 8.52, 22.235], [0.06, 8.48, 20.282], [7.061, 7.226, 21.871], [0.06, 0.507, 20.476], [8.81, 4.636, 20.78], [7.07, 3.226, 20.293], [5.307, 8.521, 22.241], [1.766, 4.046, 15.067], [3.561, 8.481, 20.283], [5.77, 3.316, 17.433], [10.044, 7.889, 15.078], [7.278, 4.338, 15.64], [0.329, 9.396, 16.511], [0.353, 2.749, 14.92], [4.382, 7.318, 16.477], [7.065, 8.475, 20.285], [3.56, 5.753, 20.486], [5.117, 1.448, 18.993], [3.564, 0.507, 20.479], [5.311, 4.641, 20.776], [1.812, 3.266, 22.246], [6.946, 0.47, 16.926], [8.855, 4.341, 18.633], [1.824, 6.988, 15.573], [0.059, 7.228, 21.868], [9.732, 5.967, 14.654], [4.055, 7.292, 18.611], [8.809, 0.82, 22.292], [8.399, 8.902, 15.995], [7.062, 5.753, 20.485], [1.808, 4.639, 20.775], [3.562, 3.228, 20.289], [8.698, 5.392, 16.762], [5.324, 0.936, 15.209], [8.842, 1.584, 18.5], [3.931, 0.682, 13.49], [8.864, 5.897, 12.772], [6.95, 6.68, 16.795], [3.602, 3.002, 11.82], [1.812, 9.741, 18.569], [-0.01, 1.49, 16.631], [2.115, 9.996, 13.642]]}, "run_times": ["melt and quench of 2 cells with the learned potential PET-MAD, 64 runs (154 atoms): 1,990 to 5,156 s each on 4 vCPUs (AMD EPYC, Intel Xeon).", "r²SCAN relaxation, 127 runs (154 atoms): 94 to 569 s each on 16 vCPUs (AMD EPYC, Intel Xeon).", "HSE06 single point, 4 runs (154 atoms): 332 to 412 s each on 16 vCPUs (AMD EPYC)."]}